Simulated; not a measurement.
{"formula": "MnRhTeO6", "space_group": "P-31c", "property": "lattice thermal conductivity", "of": {"temperature_K": 600}, "method": {"name": "the phonons' Boltzmann equation with three-phonon, four-phonon and isotope scattering but none by electrons or spins, and wave-like tunnelling between branches, on forces from r²SCAN+U", "program": "The DFT code, phono3py 4.13 and FourPhonon 1.3, with our own scripts for the force constants", "known_error": "In our test on six metals, against the lattice's part in published calculations that have the electrons' scattering, three came within 15% and three were about 2 to 4 times too high, and four carbides and nitrides that we checked for their high values were 4 to 9 times too high."}, "notes": ["The crystal is taken as perfectly ordered, and any mixing of its elements on one kind of site, as in a solid solution, would usually lower the conductivity, and greatly if their masses differ widely.", "The conductivity is a mean over directions, for the perfect lattice as it is at 0 K, whether or not that survives to this temperature.", "The force constants were fitted to the forces in 78 randomly displaced supercells, without the long-range forces of Born charges, which need a gap.", "The forces are those of the ferrimagnetic state that was calculated, at 0 K. Heat that the spins carry is left out, and so is their scattering of phonons. That scattering would lower the lattice's part, above all where the spins are disordered.", "The strongest bonds set the cubic forces' share, which says little of a loosely held atom.", "The carriers' medians are weighted by the heat that each mode carries, and that of the free path needn't be the product of the other two. These medians follow whichever modes still carry the heat, so more scattering can raise them.", "The carriers' speed along a direction is only its part that way, and the figures that name no direction are of the mean.", "Branches are counted from the lowest at each wavevector.", "The phonons' mesh has 405 wavevectors, and a listed mode's share of the heat is that of all its equivalent wavevectors together. The modes nearest Γ also stand for the longer waves that the mesh misses, so their shares, and those of the lowest frequencies, depend on the mesh.", "Tunnelling between branches is in the conductivity, and is left out of the shares of the heat and of the medians.", "The heat capacity and the diffusivity too are the vibrations' alone.", "The supercells' electrons are smeared by 0.2 eV, which weakens any anomaly that comes from the Fermi surface.", "Wavevectors q are in the reciprocal axes of the conventional cell.", "The values leave out spin–orbit coupling.", "The remaining notes are on the crystal's structure and ground state.", "The magnetic orders were compared without spin–orbit coupling, which is strong on Rh, and can change which is lowest.", "r²SCAN+U can choose the wrong magnetic order, or give one to a crystal that really has none."], "caution": "Some of these results are doubtful; see the notes after them.", "values": {"conductivity_W_per_m_K": 4.8, "conductivity_by_axis_W_per_m_K": {"a": 5.9, "b": 5.9, "c": 2.7}, "isotopically_pure_conductivity_W_per_m_K": 4.8, "conductivity_in_100_nm_grains_W_per_m_K": 3.8, "conductivity_by_axis_within_one_100_nm_grain_W_per_m_K": {"a": 4.6, "b": 4.6, "c": 2.2}, "frequency_below_which_heat_is_carried_in_100_nm_grains_cm-1": {"50%": 91, "90%": 224}, "percent_of_heat_by_the_lowest_three_branches_in_100_nm_grains": 53, "lattice_thermal_diffusivity_mm2_per_s": 1.4, "isochoric_heat_capacity_MJ_per_m3_K": 3.37, "heat_carriers": {"median_free_path_nm": 17, "median_speed_km_per_s": 3.1, "median_lifetime_ps": 4.4, "percent_of_heat_capacity_that_carries_half_the_heat": 1.1}, "heat_carriers_along_the_best_direction": {"median_speed_km_per_s": 2.8, "median_lifetime_ps": 3.9, "percent_of_heat_capacity_that_carries_half_the_heat": 0.61}, "heat_carriers_along_the_worst_direction": {"median_speed_km_per_s": 1.9, "median_lifetime_ps": 6.1, "percent_of_heat_capacity_that_carries_half_the_heat": 0.47}, "frequency_below_which_heat_is_carried_cm-1": {"50%": 77, "90%": 188}, "percent_of_heat_by_frequency_cm-1": {"0 to 50": 21, "50 to 100": 43, "100 to 150": 22, "150 to 200": 5, "200 to 250": 3, "250 to 300": 2, "over 300": 4}, "percent_of_heat_by_branch": {"1": 15, "2": 27, "3": 19, "4": 5, "5": 12, "6": 8, "7 to 54": 14}, "modes_that_carry_the_most_heat": [{"branch": 3, "at": "q = (1/9, 0, 0)", "equivalent_wavevectors": 6, "frequency_cm-1": 55, "speed_km_per_s": 6.5, "lifetime_ps": 14, "percent_of_heat": 7.7}, {"branch": 2, "at": "q = (1/9, 0, 0)", "equivalent_wavevectors": 6, "frequency_cm-1": 31, "speed_km_per_s": 3.6, "lifetime_ps": 45, "percent_of_heat": 7.6}, {"branch": 3, "at": "q = (1/9, 0, 1/5)", "equivalent_wavevectors": 12, "frequency_cm-1": 62, "speed_km_per_s": 5.9, "lifetime_ps": 6.8, "percent_of_heat": 5.1}, {"branch": 2, "at": "q = (1/9, 0, 1/5)", "equivalent_wavevectors": 12, "frequency_cm-1": 35, "speed_km_per_s": 3.6, "lifetime_ps": 12, "percent_of_heat": 3.4}, {"branch": 1, "at": "q = (1/9, 0, 1/5)", "equivalent_wavevectors": 12, "frequency_cm-1": 33, "speed_km_per_s": 3.1, "lifetime_ps": 16, "percent_of_heat": 3.2}, {"branch": 3, "at": "q = (0, 0, 1/5)", "equivalent_wavevectors": 2, "frequency_cm-1": 33, "speed_km_per_s": 4.3, "lifetime_ps": 28, "percent_of_heat": 2.1}, {"branch": 5, "at": "q = (2/9, 0, 1/5)", "equivalent_wavevectors": 12, "frequency_cm-1": 110, "speed_km_per_s": 5.6, "lifetime_ps": 3.3, "percent_of_heat": 1.7}, {"branch": 2, "at": "q = (1/9, 0, 2/5)", "equivalent_wavevectors": 12, "frequency_cm-1": 52, "speed_km_per_s": 2.9, "lifetime_ps": 12, "percent_of_heat": 1.7}], "heat_capacity_weighted_anharmonic_linewidth_percent_of_frequency": 2.8, "cubic_forces_at_classical_thermal_displacements_percent_of_harmonic": 20, "four_phonon_percent_of_heat_carrying_phonons_scattering": 5, "tunnelling_percent_of_conductivity": 9}, "structure": {"cell": {"a": 5.114, "c": 9.011}, "sites": [["Mn", "2b", 0, 0, 0], ["Rh", "2c", "1/3", "2/3", 0.25], ["Te", "2d", "2/3", "1/3", 0.25], ["O", "12i", 0.0075, 0.3564, 0.6321]], "relaxed_in": "r²SCAN+U (U = 1.7 eV on Mn)", "starting_structure": "a calculated one from the Alexandria database"}, "ground_state": {"method": "r²SCAN+U", "program": "dft", "energy_above_hull_meV_per_atom": 33, "magnetic_order": "ferrimagnetic"}, "notes_on_the_results": {"notes": ["In r²SCAN+U the crystal has no gap, or one of under 0.1 eV. Heat that electrons carry, which is most of a good metal's, is left out, and so is their scattering of phonons. In our test, InAs, InSb and black phosphorus, whose calculated gaps are under 0.1 eV, came within 13% of their measured conductivities. Cu, TiC and θ-TaN came within 15% of the lattice's part in published calculations that have that scattering, but W was 4 times as high. Al was about 2 to 3.5 times as high as published even without it. TiN, HfN, TaC and NbC, which were checked for their high values, were 4 to 9 times as high as published lattice parts.", "The conductivity would be 5% higher without four-phonon scattering, and unchanged in the relaxation-time approximation.", "Our own correction for the longest sound waves, which phono3py's mesh samples poorly, gives 12% of the conductivity.", "The grains' walls are taken to scatter every phonon. The conductivity in grains includes 0.44 W/(m K) of tunnelling, which was calculated again with the walls' scattering added to the modes' widths. The values by axis within one grain include tunnelling.", "Tunnelling isn't calculated again for the mean values without four-phonon scattering and with one isotope of each element, but is held at 0.44 W/(m K).", "By the fitted force constants, the lowest optical mode at Γ is 72 cm⁻¹, moving the atoms mostly perpendicular to c, with 39% of its kinetic energy on Te, 34% on Rh and 27% on O; and the lowest mode of the waves that double the cell, at A, is 47 cm⁻¹, moving the atoms mostly perpendicular to c, with 35% of its kinetic energy on Te, 29% on Rh and 26% on O. A mode can be low because its atoms are heavy, so these shares needn't show which atom is held most loosely.", "A separate calculation of its harmonic spectrum, by frozen waves, found no imaginary mode at its own wavevectors.", "The remaining notes are on the crystal's structure and ground state.", "The crystal comes out as a metal with its U, which suits insulators: a U favours moments, and an order of charges or orbitals that would open a gap can be missed."]}, "run_times": {"this_property": ["Drawing of randomly displaced supercells: 2 s on 4 vCPUs (Intel Xeon).", "r²SCAN+U single point, 82 runs (spin-polarised): from 32 s (54 atoms, 3×3×3 k-mesh) to 4.7 min (90 atoms, 18 k-points) on 16 vCPUs, summing to 2.1 h.", "phono3py and FourPhonon, phonon Boltzmann transport with three-phonon scattering and randomly sampled four-phonon processes, after a fit of force constants to given forces (18 atoms, 405 three-phonon q-points): 3.5 min on 16 vCPUs (AMD EPYC).", "Together these used 35 vCPU-hours."]}}